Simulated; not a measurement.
{"material": "amorphous SiO₂/largely crystalline HfO₂ with an oxide layer of 50% La and 50% Sc", "family": "dipole layers between amorphous silica and largely crystalline hafnia", "design": {"dopant": "La", "codopant": "Sc", "share": 50}, "added_cations_1e14_per_cm2": {"La": 3.63, "Sc": 3.63}, "method": "Learned potentials made this structure. NEP89 quenched the two films, and PET-MAD relaxed them, and then, with every mass set to 25 u, melted the middle of the stack at 5000 K, held it at 3200 K for 4.5 ps, cooled it to 1400 K in 9 ps and then to 100 K, and relaxed it. r²SCAN at 500 eV (PAW, Γ point, dipole correction) then relaxed it for up to 12 steps, towards 0.12 eV/Å. Atoms tagged 0 stayed where the potentials put them, and those tagged 2 moved as one body. The undoped stacks' and crystalline oxides' values were calculated beforehand in the DFT code, with the same PAW files. A threshold shift is the vacuum step of a blank, which is the same stack with a layer of HfO₂, less this stack's.", "check_against_measurements": "This method missed its check: for six elements, differences between mean shifts were 0.32 V off, where 0.25 was allowed and predicting no change gives 0.44. That supports a large change's direction, and not its size. The other quantities are unchecked. Measured with Sc alone, in other stacks: −0.05 V for a whole film of its oxide, with fixed charge taken out (Adachi et al., ECS Transactions 11(4), 157, 2007).", "limits": "There is no silicon channel, gate metal or fixed charge, and the layer was put at the interface by hand. The potentials have no explicit long-range electrostatics. PET-MAD's energies favour large dipoles more than r²SCAN's do, so it probably exaggerates differences between layers. The slab's free faces can set its gap. The melt's height is fixed by an assumed volume for each oxide, which the added thickness mostly repeats.", "note": "This is one small glass. Its step scatters from glass to glass by 0.6 to 1.2 V, depending on the layer, so only the mean of many is a prediction. A state's shares are as the DFT code divides it among the atoms, and another division would give other shares.", "zero_of_the_shifts": "The blank only adds HfO₂ to HfO₂, which should shift nothing, yet its vacuum step lies 0.26 ± 0.05 V from that of the stack with no layer, for an unknown cause. So the zero of these shifts is unsure by about that much, and those from the blank were mostly more negative than the measured ones.", "threshold_shift_of_all_cells_V": {"mean": -0.437, "standard_error": 0.065, "cells": 128, "mean_from_the_stack_with_no_layer": -0.172}, "r2SCAN": {"vacuum_step_hafnia_less_silica_eV": -0.886, "slab_gap_eV": 4.466, "highest_filled_state_shares": {"O": 0.93, "Si": 0.03, "Hf": 0.0, "La": 0.04, "Sc": 0.01}, "lowest_empty_state_shares": {"O": 0.4, "Si": 0.0, "Hf": 0.54, "La": 0.04, "Sc": 0.02}, "threshold_shift_V": -0.758, "largest_force_left_eV_per_angstrom": 0.097, "dopants": {"La": {"effective_coordination_number": 5.77, "oxygen_bond_angstrom": 2.41, "share_of_its_oxygens_on_Si": 0.43, "share_of_its_oxygens_on_Hf": 0.48}, "Sc": {"effective_coordination_number": 4.56, "oxygen_bond_angstrom": 2.037, "share_of_its_oxygens_on_Si": 0.42, "share_of_its_oxygens_on_Hf": 0.47}}, "Si_O_Si_bridges": 42, "oxygens_on_one_Si": 12, "O_O_bonds": 0}, "structure_from_the_learned_potentials": {"cell_angstrom": [10.5, 10.5, 29.0], "elements": "O Si Si O O Si Si O O Si O O Si O O O O O Si O O O O O O O O O Si O O Si O O O Si Si O O O Si O O O Si O O Si O O Si Si Si O Si O O O O Si O O Si Si Si O Si Si O O O O O O Hf O Hf Hf O O O O Hf Hf O Hf O O O O O O Hf Hf O O Hf Hf O O Hf O O Hf Hf O O O O Hf Hf O O Hf O O Hf O O O O O Hf O O Hf O Hf O Hf O O O O Hf O O O Hf O O O O Hf O La La O Sc O O La Sc O O O O O La O O O Sc Sc", "tags": "01110100000101101000111101010101000000001111011110100011100101011101100111221122212122111222121122112212222111121121112212121211122222121122112111111111111111111111", "positions_angstrom": [[0.079, 10.281, 7.681], [8.027, 1.089, 14.369], [8.317, 5.609, 10.371], [1.053, 3.735, 9.89], [1.404, 2.57, 7.477], [6.992, 3.426, 9.106], [5.028, 10.358, 7.045], [2.867, 2.865, 5.367], [10.083, 4.404, 7.7], [9.795, 4.608, 6.089], [2.537, 8.238, 8.449], [7.459, 2.381, 10.271], [1.362, 2.436, 5.855], [9.221, 8.58, 12.107], [3.416, 10.223, 10.448], [9.0, 10.304, 5.522], [8.908, 7.031, 9.987], [5.268, 10.115, 8.624], [1.043, 3.939, 8.277], [8.203, 4.44, 5.738], [8.543, 9.402, 9.518], [6.824, 5.867, 11.032], [3.504, 3.954, 13.542], [0.475, 8.732, 10.136], [4.459, 1.349, 6.741], [9.956, 7.991, 14.666], [0.972, 0.906, 5.465], [5.572, 8.568, 10.756], [0.024, 10.211, 6.043], [9.557, 4.952, 11.224], [4.045, 9.175, 6.512], [4.938, 3.132, 13.648], [6.815, 3.069, 7.521], [0.403, 8.743, 5.522], [2.076, 5.134, 7.882], [9.358, 0.05, 8.733], [3.682, 5.298, 8.104], [0.218, 3.483, 5.328], [10.279, 6.094, 5.639], [7.656, 1.917, 5.402], [5.23, 5.25, 10.699], [4.669, 5.856, 12.09], [8.978, 2.045, 15.236], [1.236, 3.258, 14.689], [0.621, 7.326, 6.262], [3.995, 5.652, 9.661], [6.815, 0.621, 15.438], [4.98, 9.968, 10.242], [5.79, 0.617, 11.096], [2.228, 7.192, 6.051], [8.822, 8.642, 13.714], [4.264, 2.882, 6.213], [7.805, 0.562, 6.267], [8.265, 0.832, 7.812], [6.615, 1.882, 11.596], [5.612, 3.955, 9.767], [8.013, 4.678, 9.103], [6.435, 10.212, 6.263], [4.238, 3.925, 7.47], [0.67, 4.981, 10.96], [4.31, 6.599, 7.35], [1.19, 6.324, 10.175], [3.308, 7.849, 7.06], [1.951, 3.376, 13.269], [1.171, 7.625, 9.146], [10.037, 0.966, 9.85], [7.058, 3.302, 5.95], [9.378, 8.464, 10.529], [5.605, 3.071, 12.154], [5.545, 3.432, 5.333], [0.199, 7.421, 7.847], [7.543, 1.595, 12.895], [9.624, 7.241, 20.013], [2.299, 7.428, 16.095], [4.152, 3.702, 22.146], [0.27, 3.705, 23.62], [5.788, 8.9, 19.476], [2.964, 7.171, 18.063], [5.567, 5.457, 21.663], [3.038, 5.452, 21.858], [2.712, 0.201, 23.668], [6.879, 0.202, 19.339], [6.816, 1.951, 23.246], [0.566, 5.412, 19.531], [8.289, 5.452, 21.858], [6.816, 8.951, 23.246], [4.4, 3.783, 19.975], [4.408, 8.764, 17.999], [1.71, 0.264, 19.771], [7.961, 7.2, 23.67], [5.521, 3.705, 23.618], [5.565, 1.955, 21.661], [3.142, 3.706, 18.304], [1.567, 8.95, 23.248], [6.957, 3.735, 19.839], [1.917, 5.321, 17.957], [1.566, 5.451, 23.248], [4.153, 7.202, 22.147], [4.09, 3.6, 16.465], [6.911, 2.394, 17.63], [1.566, 1.951, 23.246], [0.271, 0.205, 23.619], [7.081, 5.425, 17.79], [9.404, 3.702, 22.146], [9.403, 7.204, 22.146], [0.27, 7.206, 23.622], [0.316, 1.956, 21.662], [9.69, 0.186, 19.836], [4.947, 6.554, 15.471], [8.38, 7.136, 18.364], [5.721, 5.512, 19.605], [3.039, 8.951, 21.858], [4.434, 5.575, 18.042], [8.352, 3.776, 18.387], [7.962, 0.201, 23.669], [9.619, 3.695, 20.02], [5.188, 1.871, 16.154], [1.906, 1.991, 17.806], [2.711, 7.199, 23.671], [3.038, 1.954, 21.857], [6.966, 7.18, 19.798], [8.288, 8.953, 21.858], [3.196, 0.159, 18.293], [2.712, 3.701, 23.672], [4.433, 1.894, 18.239], [9.402, 0.203, 22.145], [4.418, 0.072, 19.982], [5.897, 1.939, 19.574], [9.752, 2.312, 17.869], [4.152, 0.203, 22.145], [5.52, 0.206, 23.619], [0.317, 5.456, 21.664], [8.288, 1.953, 21.856], [5.52, 7.205, 23.622], [0.505, 9.019, 19.54], [0.317, 8.955, 21.662], [1.632, 7.203, 19.623], [4.098, 0.222, 16.392], [6.817, 5.451, 23.248], [5.567, 8.955, 21.663], [1.646, 3.645, 19.807], [7.097, 8.606, 17.635], [7.962, 3.701, 23.67], [0.542, 1.937, 19.511], [4.417, 7.185, 20.023], [5.433, 8.872, 15.574], [3.124, 6.449, 14.07], [5.983, 3.727, 14.762], [5.821, 7.596, 12.38], [7.286, 8.082, 13.81], [8.818, 10.21, 14.104], [1.675, 1.046, 10.366], [0.626, 8.702, 16.185], [9.591, 5.439, 18.076], [1.869, 9.075, 17.958], [1.413, 4.752, 12.382], [1.858, 2.126, 12.304], [9.804, 8.558, 17.809], [8.448, 0.226, 17.491], [0.272, 0.122, 16.222], [4.568, 1.692, 14.238], [4.38, 8.252, 13.565], [0.37, 2.055, 16.03], [5.574, 5.002, 16.324]]}, "structure_after_r2SCAN": {"cell_angstrom": [10.5, 10.5, 29.0], "elements": "O Si Si O O Si Si O O Si O O Si O O O O O Si O O O O O O O O O Si O O Si O O O Si Si O O O Si O O O Si O O Si O O Si Si Si O Si O O O O Si O O Si Si Si O Si Si O O O O O O Hf O Hf Hf O O O O Hf Hf O Hf O O O O O O Hf Hf O O Hf Hf O O Hf O O Hf Hf O O O O Hf Hf O O Hf O O Hf O O O O O Hf O O Hf O Hf O Hf O O O O Hf O O O Hf O O O O Hf O La La O Sc O O La Sc O O O O O La O O O Sc Sc", "tags": "01110100000101101000111101010101000000001111011110100011100101011101100111221122212122111222121122112212222111121121112212121211122222121122112111111111111111111111", "positions_angstrom": [[0.079, 10.281, 7.681], [7.941, 0.828, 14.192], [8.345, 5.532, 10.315], [1.007, 3.734, 9.878], [1.404, 2.57, 7.477], [6.988, 3.264, 9.116], [5.028, 10.358, 7.045], [2.867, 2.865, 5.367], [10.083, 4.404, 7.7], [9.795, 4.608, 6.089], [2.537, 8.238, 8.449], [7.265, 2.046, 10.136], [1.362, 2.436, 5.855], [8.96, 8.264, 11.907], [3.356, 10.013, 10.415], [9.0, 10.304, 5.522], [8.884, 6.897, 9.691], [5.268, 10.115, 8.624], [1.043, 3.939, 8.277], [8.203, 4.44, 5.738], [8.516, 9.343, 9.397], [6.85, 5.827, 10.926], [3.45, 3.796, 13.434], [0.399, 8.661, 10.117], [4.459, 1.349, 6.741], [9.899, 7.72, 14.396], [0.972, 0.906, 5.465], [5.468, 8.261, 10.526], [0.024, 10.211, 6.043], [9.58, 5.051, 11.274], [4.045, 9.175, 6.512], [4.816, 2.866, 13.476], [6.815, 3.069, 7.521], [0.403, 8.743, 5.522], [2.076, 5.134, 7.882], [9.358, 0.05, 8.733], [3.682, 5.298, 8.104], [0.218, 3.483, 5.328], [10.279, 6.094, 5.639], [7.656, 1.917, 5.402], [5.27, 5.198, 10.624], [4.736, 5.676, 12.058], [8.865, 1.762, 15.1], [1.143, 3.024, 14.536], [0.621, 7.326, 6.262], [4.002, 5.61, 9.654], [6.696, 0.318, 15.19], [4.913, 9.73, 10.19], [5.762, 0.222, 11.185], [2.228, 7.192, 6.051], [8.724, 8.401, 13.538], [4.264, 2.882, 6.213], [7.805, 0.562, 6.267], [8.265, 0.832, 7.812], [6.5, 1.595, 11.508], [5.642, 3.906, 9.727], [8.138, 4.377, 9.241], [6.435, 10.212, 6.263], [4.238, 3.925, 7.47], [0.669, 4.976, 10.945], [4.31, 6.599, 7.35], [1.237, 6.309, 10.178], [3.308, 7.849, 7.06], [1.905, 3.234, 13.163], [1.178, 7.605, 9.141], [10.009, 0.932, 9.879], [7.058, 3.302, 5.95], [9.283, 8.313, 10.353], [5.447, 2.766, 11.98], [5.545, 3.432, 5.333], [0.199, 7.421, 7.847], [7.5, 1.438, 12.763], [9.442, 6.92, 19.729], [2.23, 7.16, 15.845], [3.96, 3.377, 21.857], [0.078, 3.379, 23.332], [5.638, 8.595, 19.212], [2.824, 6.858, 17.852], [5.375, 5.132, 21.374], [2.845, 5.126, 21.569], [2.52, -0.125, 23.38], [6.708, -0.112, 19.089], [6.623, 1.626, 22.958], [0.395, 5.094, 19.249], [8.097, 5.127, 21.57], [6.624, 8.625, 22.958], [4.232, 3.476, 19.69], [4.266, 8.464, 17.737], [1.539, -0.046, 19.496], [7.769, 6.875, 23.381], [5.328, 3.38, 23.33], [5.372, 1.629, 21.372], [2.982, 3.399, 18.027], [1.374, 8.624, 22.959], [6.798, 3.432, 19.562], [1.764, 5.026, 17.696], [1.374, 5.125, 22.96], [3.961, 6.877, 21.859], [3.96, 3.286, 16.22], [6.764, 2.058, 17.388], [1.374, 1.626, 22.958], [0.078, -0.121, 23.331], [6.926, 5.111, 17.516], [9.211, 3.376, 21.858], [9.21, 6.878, 21.858], [0.078, 6.881, 23.334], [0.123, 1.63, 21.374], [9.517, -0.14, 19.548], [4.86, 6.276, 15.17], [8.218, 6.816, 18.09], [5.561, 5.191, 19.324], [2.846, 8.626, 21.57], [4.285, 5.267, 17.754], [8.199, 3.457, 18.105], [7.77, -0.125, 23.38], [9.444, 3.384, 19.739], [5.056, 1.57, 15.93], [1.757, 1.686, 17.535], [2.519, 6.873, 23.382], [2.846, 1.628, 21.568], [6.792, 6.855, 19.524], [8.096, 8.627, 21.57], [3.038, -0.157, 18.026], [2.52, 3.376, 23.383], [4.269, 1.581, 17.99], [9.21, -0.123, 21.856], [4.244, -0.254, 19.709], [5.741, 1.633, 19.304], [9.616, 1.995, 17.63], [3.959, -0.123, 21.857], [5.328, -0.119, 23.33], [0.125, 5.131, 21.375], [8.096, 1.628, 21.568], [5.327, 6.88, 23.333], [0.339, 8.696, 19.269], [0.124, 8.63, 21.374], [1.453, 6.882, 19.377], [3.936, -0.067, 16.144], [6.625, 5.125, 22.959], [5.375, 8.63, 21.375], [1.481, 3.332, 19.532], [6.954, 8.308, 17.393], [7.77, 3.375, 23.382], [0.388, 1.624, 19.249], [4.224, 6.861, 19.728], [5.304, 8.599, 15.404], [3.015, 6.329, 13.784], [5.907, 3.379, 14.581], [5.813, 7.467, 12.262], [7.198, 7.877, 13.757], [8.772, 9.983, 13.857], [1.702, 0.952, 10.232], [0.529, 8.398, 15.95], [9.436, 5.119, 17.787], [1.73, 8.739, 17.727], [1.4, 4.671, 12.353], [1.866, 2.052, 12.119], [9.663, 8.225, 17.532], [8.327, -0.091, 17.258], [0.169, -0.189, 16.008], [4.385, 1.432, 14.03], [4.318, 8.126, 13.336], [0.28, 1.744, 15.831], [5.431, 4.723, 16.056]]}, "run_times": ["melt and quench of 2 cells with the learned potential PET-MAD, 64 runs (164 atoms): 2,180 to 5,998 s each on 4 vCPUs (AMD EPYC, Intel Xeon).", "r²SCAN relaxation, 128 runs (164 atoms): 141 to 934 s each on 16 vCPUs (AMD EPYC, Intel Xeon).", "HSE06 single point, 4 runs (164 atoms): 595 to 769 s each on 16 vCPUs (AMD EPYC, Intel Xeon)."]}